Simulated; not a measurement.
{"formula": "AgSeCl5", "space_group": "C2/c", "property": "electric field gradients and quadrupole couplings", "method": {"name": "r²SCAN+rVV10", "program": "dft", "known_error": "In our tests on 74 crystals, 83 quadrupole couplings of various elements lay typically 10% from the measured ones, and within 25% four times in five, though small ones can be far off."}, "notes": ["The gradients are for atoms at rest. Vzz is the tensor's principal value of largest size. A coupling is the size of eQVzz/h, for the isotope's tabulated quadrupole moment Q (Stone, IAEA, INDC(NDS)-0833, 2021). A site's number counts its element's sites in the structure's order.", "The remaining notes are on the crystal's structure and ground state.", "r²SCAN+rVV10 puts Cu's and Ag's filled d levels too high, so such a compound's gap is typically 1 to 2 eV too narrow, and can close."], "caution": "The crystal's structure or ground state is in some doubt; see the notes after the results.", "structure": {"cell": {"a": 9.844, "b": 13.353, "c": 6.331, "beta": 117.16}, "sites": [["Ag", "4a", 0, 0, 0], ["Se", "4e", 0, 0.413, 0.25], ["Cl", "4e", 0, 0.8673, 0.25], ["Cl", "8f", 0.1471, 0.3067, 0.1981], ["Cl", "8f", 0.1745, 0.4286, 0.6735]], "relaxed_in": "r²SCAN+rVV10", "starting_structure": "a calculated one from the Alexandria database"}, "values": {"sites": {"Ag": {"Vzz_1e21_V_per_m2": -17.3, "asymmetry": 0.35}, "Se": {"Vzz_1e21_V_per_m2": -11.4, "asymmetry": 0.49}, "Cl1": {"Vzz_1e21_V_per_m2": -12.6, "asymmetry": 0.36, "Vzz_axis": "at 89° to its shortest bond (to Ag)", "isotope": "35Cl", "quadrupole_coupling_size_MHz": 24.9, "highest_NQR_line_MHz": 12.7}, "Cl2": {"Vzz_1e21_V_per_m2": 36.4, "asymmetry": 0.01, "Vzz_axis": "towards a neighbouring Se", "isotope": "35Cl", "quadrupole_coupling_size_MHz": 71.9, "highest_NQR_line_MHz": 35.9}, "Cl3": {"Vzz_1e21_V_per_m2": 18.9, "asymmetry": 0.46, "Vzz_axis": "towards a neighbouring Se", "isotope": "35Cl", "quadrupole_coupling_size_MHz": 37.4, "highest_NQR_line_MHz": 19.4}}}, "ground_state": {"method": "r²SCAN+rVV10", "program": "dft", "energy_above_hull_meV_per_atom": 66, "magnetic_order": "none"}, "notes_on_the_results": {"notes": ["By Löwdin's projections, Cl1's p orbital along the axis of Vzz holds 1.97 electrons, and the two across it 1.79 each on average; Cl2's p orbital along the axis of Vzz holds 1.30 electrons, and the two across it 1.93 each on average; Cl3's p orbital along the axis of Vzz holds 1.56 electrons, and the two across it 1.90 each on average. These counts move charge from anions to cations, so they compare only between sites with like neighbours, and to about 0.03 electron. In our tests such counts followed large changes of a gradient, but not always those of about 10%.", "The remaining notes are on the crystal's structure and ground state.", "Another structure of this formula, one from Alexandria in space group P-1, lies 7 meV per atom below the crystal."]}, "run_times": {"this_property": ["r²SCAN+rVV10 single point with electric field gradients (14 atoms, 105 k-points): 13 s on 16 vCPUs (Intel Xeon).", "r²SCAN+rVV10 single point (14 atoms, 105 k-points): 19 s on 16 vCPUs (Intel Xeon).", "Together these used 8.5 vCPU-minutes."]}}